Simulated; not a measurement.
{"formula": "K4AsBr", "space_group": "I4_1/amd", "property": "Bader charges", "method": {"name": "r²SCAN+rVV10, with Bader's analysis of the density", "program": "our DFT code", "known_error": "In our tests on over 100 crystals, our DFT code's and VASP's mean charges of an element differed by 0.01 e in the median, and by about 0.3 e at most, in perchlorates, where our DFT code's match a calculation with all the electrons."}, "notes": ["A Bader charge is not an oxidation state: in a salt it's usually smaller, and in an alloy it also counts how the atoms share the space.", "Our own script averages the atoms' charges, and gives any maximum of the density on a bond between two like atoms of a non-metal or metalloid to those atoms."], "caution": "The crystal's structure or ground state is in some doubt; see the notes after the results.", "structure": {"origin_choice": 2, "cell": {"a": 7.785, "c": 15.768}, "sites": [["K", "16f", 0.2329, 0, 0], ["As", "4a", 0, 0.75, 0.125], ["Br", "4b", 0, 0.25, 0.375]], "relaxed_in": "r²SCAN+rVV10", "starting_structure": "a calculated one from the Alexandria database"}, "values": {"mean_charges_e": {"K": 0.74, "As": -2.06, "Br": -0.9}, "mean_basin_volumes_Å3": {"K": 26.6, "As": 70.8, "Br": 53.0}}, "ground_state": {"method": "r²SCAN+rVV10", "program": "our DFT code", "energy_above_hull_meV_per_atom": 34, "magnetic_order": "none"}, "notes_on_the_results": {"notes": ["The basins leave out 4% of the cell, where the density is under 0.001 electrons per bohr³.", "The remaining notes are on the crystal's structure and ground state.", "In r²SCAN+rVV10, a gap as narrow as this crystal's is often half the real one, or less."]}, "run_times": {"this_property": ["Our DFT code, r²SCAN+rVV10 single point with Bader charges (12 atoms, 75 k-points): 26 s on 4 vCPUs (Intel Xeon)."]}}